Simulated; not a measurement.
{"formula": "La2Si2O7", "space_group": "P2_1/c", "property": "lattice thermal conductivity", "of": {"temperature_K": 300}, "method": {"name": "the phonons' Boltzmann equation by relaxation times, with three-phonon and isotope scattering, and wave-like tunnelling between branches, on forces from r²SCAN", "program": "The DFT code and phono3py 4.13, with our own scripts for the force constants", "known_error": "In our tests near 300 K, some in PBEsol, crystals that were too anharmonic for this method or had imaginary modes came out at 0.3 to 4 times the measured value."}, "notes": ["The crystal is taken as perfectly ordered, and any mixing of its elements on one kind of site, as in a solid solution, would usually lower the conductivity, and greatly if their masses differ widely.", "An element's sites are numbered in the order in which the structure lists them.", "Wavevectors q are in the reciprocal axes of the conventional cell.", "The remaining notes are on the crystal's structure and ground state.", "A crystal with this formula and space group has been made, but this one began from another, predicted structure, and needn't have the same arrangement of atoms.", "The gap in r²SCAN is typically 20 to 30% too narrow, by our tests."], "caution": "Some of these results are doubtful; see the notes after them.", "structure": {"cell": {"a": 4.713, "b": 11.574, "c": 5.885, "beta": 95.57}, "sites": [["La", "4e", 0.3769, 0.1478, 0.5942], ["Si", "4e", 0.1382, 0.6086, 0.3656], ["O", "2a", 0, 0, 0], ["O", "4e", 0.1194, 0.1938, 0.2323], ["O", "4e", 0.2839, 0.5556, 0.1463], ["O", "4e", 0.3681, 0.6773, 0.5384]], "relaxed_in": "r²SCAN", "starting_structure": "a calculated one from the Open Quantum Materials Database"}, "values": {"conductivity_W_per_m_K": null}, "ground_state": {"method": "r²SCAN", "program": "dft", "energy_above_hull_meV_per_atom": 57, "magnetic_order": "none"}, "notes_on_the_results": {"notes": ["The conductivity isn't settled, since the fitted force constants give imaginary phonons, among them one of 22i cm⁻¹ at q = (1/4, 0, −1/6) (in the Brillouin zone of P2_1/c), with 63% of its kinetic energy on La and 33% on O (17% on O1), so the crystal may be unstable at 0 K in this method, though the error from the fit or the k-points can be as large in a soft mode.", "With the imaginary modes simply left out, phono3py gives 2.0 W/(m K) at 300 K, as a mean over directions, with principal values from 1.8 to 2.2. That is by relaxation times and tunnelling, and without four-phonon scattering. It may be far off, and counts as no value. In our test in DFT, five real crystals with modes of up to 110i cm⁻¹ came out at 0.3 to 1.9 times their measured conductivities.", "A separate calculation of its harmonic spectrum, by frozen waves, found no imaginary mode at its own wavevectors.", "The remaining notes are on the crystal's structure and ground state.", "The crystal lies 57 meV per atom above another structure of this formula, in space group P4_1."]}, "run_times": {"this_property": ["Drawing of randomly displaced supercells: 3 s on 4 vCPUs (Intel Xeon).", "r²SCAN single point, 62 runs: from 8 s (110 atoms, 2 k-points) to 55 s (110 atoms, 6 k-points) on 16 vCPUs (AMD EPYC), summing to 17 min.", "r²SCAN single point, 12 runs: from 27 s (66 atoms, 3 k-points) to 34 s (66 atoms, 4 k-points) on 4 vCPUs (AMD EPYC), summing to 6.0 min.", "r²SCAN DFPT permittivity and Born charges with their ground state (22 atoms, 30 k-points, further k-points of its own for the field's response): 18 s on 16 vCPUs (AMD EPYC).", "phono3py, harmonic phonons, after a fit of force constants to given forces (22 atoms, 315 q-points): 2.1 min on 16 vCPUs (Intel Xeon).", "phono3py, phonon Boltzmann transport by relaxation times with three-phonon scattering, after a fit of force constants to given forces (22 atoms, 315 q-points): 4.4 min on 16 vCPUs (Intel Xeon).", "Together these used 6.9 vCPU-hours."]}}